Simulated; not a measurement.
{"material": "A free film of polar orthorhombic (Pmn2₁) HfO2 with (011) faces, 5 layers of cations thick, in a 1×2 cell, at its crystal's own lattice, with 1 × (O²⁻ added on the polarisation's positive face and O²⁻ taken off on its negative one) in the cell", "series": [], "method": "Plane-wave PAW DFT in VASP 6.6.1, with static nuclei and a 600 eV cutoff, on a neutral periodic film of Hf40O80 with 14 Å of vacuum and a dipole correction. It was cut from the crystal's r²SCAN+rVV10 structure (indexed on a cell of 3.406, 5.131 and 3.787 Å at 90.0°, 90.0° and 90.0°), with a face of 6.811 × 14.460 Å at 61.9°. Energies are on a 1×1 k-mesh that is shifted off Γ. Levels are on a 2×1 one with Γ, which can miss a band's edge, and so are HSE06's energies, as differences from r²SCAN+rVV10's. One-shot HSE06 is HSE06's energy and levels on r²SCAN+rVV10's orbitals, without self-consistency. There is no vibrational energy, substrate or electrode. The learned potential PET-MAD, with an electrostatic term of ours, relaxed 738 arrangements of a face on 1 cut of the crystal, with the inside held, and then 35 whole films. With its steps, r²SCAN+rVV10 relaxed 5 structures, and this is the lowest that keeps the phase. The others ended +0.37, +0.62, -1.46 and -1.56 eV from it. No larger cell was searched, and no other phase unless the film fell into it. Its cations were cut only as they can be in the face's smallest cell. Every atom was free, with no symmetry. The other functionals' values are single points on that structure and on its crystal's. By our own marks, a film keeps its phase if at most a twentieth of its middle layers' bonds break, as few are new, and as vectors they lie within 0.35 Å of the crystal's on average. A bond that moves by over 1.2 Å counts as broken.", "known_errors": ["We have no measured energy for this sort of ending.", "The crystals' ionisation energies in HSE06, one-shot or self-consistent, against 9 from photoemission on oxides and GaN: 7% off on average (our mark is 10%), and 3 are too large in size; the changes between them are 71% off (mark 50%), and 24 of 27 go the right way. This missed our marks.", "A search with twice the effort, from another seed, found a lower form, by over 0.02 J/m², in 3 of 34 films with an ending or moved ions that keep their phase. The largest gain was 0.09 J/m², or 8% of their mean surface energy.", "The records give the forms so found, but a film with no such start may have missed as much.", "In PBEsol, Quantum ESPRESSO's energies for each area differ from VASP's by 1.1% on average, in 82 of our bare films.", "On average over the 348 of our bare HfO2 films that had both, one-shot HSE06 differs from self-consistent HSE06 by 0.3% in the energy for each area, +0.05 eV (+0.6%) in the ionisation energy and +0.13 eV (+2.5%) in the gap.", "Another code, our DFT code, with its own PAW files, puts the polar, antipolar and tetragonal crystals' r²SCAN+rVV10 energies over the monoclinic's within 2.1 meV per cation of VASP's, and within 3.5%."], "doubts": ["Some of these results are doubtful; see the notes after them."], "thickness_at_the_crystal's_density_nm": 1.52, "r²SCAN+rVV10_phase": "Of the 100 bonds that its middle has as cut, it has broken 0, and it has made 0 new. As vectors they lie 0.10 Å from the crystal's. The coordination there is 6.7. So it keeps its phase. It is only metastable, as another film that was found lies 1.56 eV a cell (39 meV per cation) lower in r²SCAN+rVV10, at the same lattice. Of the 100 bonds that that one's middle has as cut, it has broken 11, and it has made 6 new. As vectors they lie 0.60 Å from the crystal's. The coordination there is 6.8. So it has left its phase, as it was cut. Of the compound's crystals that we calculated, each turned and strained to fit, the nearest to its middle is polar orthorhombic (Pca2₁), with the atoms a root-mean-square 0.17 Å off, and the next is rhombohedral (R3), at 0.35 Å. That is no close fit.", "energies": {"about": "The film's energy over that of its crystal, for the area of its two faces, so it's their mean.", "excess_energy_J_per_m2": {"r²SCAN+rVV10": 1.572, "r²SCAN": 1.323, "PBEsol": 1.24, "LDA": 1.471, "one-shot HSE06": 1.187, "spread_as_percent_of_the_main_value": 24}, "the_compound's_usual_phase": "monoclinic (P2₁/c)", "the_film's_energy_over_that_phase's_crystal_meV_per_cation": {"r²SCAN+rVV10": 536.2, "r²SCAN": 483.8, "PBEsol": 451.3, "LDA": 499.9, "one-shot HSE06": 458.1}, "its_own_crystal's_part_of_that_meV_per_cation": {"r²SCAN+rVV10": 109.9, "r²SCAN": 125.0, "PBEsol": 115.1, "LDA": 101.0, "one-shot HSE06": 136.2}, "energy_of_the_change_from_the_bare_film_eV": {"for": "each pair of charges", "r²SCAN+rVV10": 3.903, "r²SCAN": 4.445, "PBEsol": 4.027, "LDA": 3.633, "one-shot HSE06": 4.94, "methods_agree_on_the_sign": "yes"}}, "r²SCAN+rVV10_stress": {"about": "The film's stress beyond its crystal's, as the mean of its two faces. It's positive where a face would shrink, and x is along the cell's first axis.", "excess_stress_N_per_m": {"xx": 2.92, "yy": 2.9, "xy": -0.43}}, "r²SCAN+rVV10_polarisation": {"the_crystal's_bound_charge_by_formal_charges": "2.65 e on each face of the cell (49 μC/cm²), positive on the top", "opposite_charge_of_the_moved_ions_e": 2, "cations'_mean_shift_against_the_anions_along_x_y_and_the_normal_A": {"in_the_crystal": [0.0, -0.186, 0.253], "in_the_film's_middle": [-0.002, -0.173, 0.211]}, "about_that_shift": "The film's is the crystal's, plus the mean change in each middle cation's offset from the centre of the 8 anions that are its nearest in the unstrained crystal. ", "that_shift_in_the_middle_along_the_crystal's_as_percent_of_it": 87}, "levels_eV": {"the_top's_vacuum_over_the_bottom's": {"r²SCAN+rVV10": -0.54, "r²SCAN": -0.54, "PBEsol": -0.49, "LDA": -0.5}, "about_the_edges": "Against the vacuum beside each face. The film's own edges are its last filled and first empty levels, wherever in the film they lie. The crystal's edges are those of the bulk, placed by the mean potential at the middle layers' cations, so they leave out surface states and confinement.", "the_film's_own_edges": {"r²SCAN+rVV10": {"top": {"ionisation_energy": 6.65, "electron_affinity": 2.84}, "bottom": {"ionisation_energy": 7.19, "electron_affinity": 3.38}, "gap": 3.81}, "one-shot HSE06": {"top": {"ionisation_energy": 7.43, "electron_affinity": 2.35}, "bottom": {"ionisation_energy": 7.97, "electron_affinity": 2.89}, "gap": 5.08}}, "the_crystal's_edges": {"r²SCAN+rVV10": {"top": {"ionisation_energy": 7.38, "electron_affinity": 3.01}, "bottom": {"ionisation_energy": 7.92, "electron_affinity": 3.55}, "gap": 4.37}, "one-shot HSE06": {"top": {"ionisation_energy": 8.13, "electron_affinity": 2.52}, "bottom": {"ionisation_energy": 8.67, "electron_affinity": 3.06}, "gap": 5.61}}}, "r²SCAN+rVV10_structure": {"about": "Coordinations are Hoppe's effective ones, with their weighted bond lengths. An anion's charge is Bader's, with its hydrogens'. A face's anions are those down to 1.2 Å under its outer layer of cations.", "space_group_within_0.05_A": "P1", "its_cut_leaves_two_like_faces": false, "the_crystal": {"coordination": 6.7, "bond_A": 2.128, "bader_charge_e": 2.66, "anions": ["8 O on 3 cations at 2.09 Å, -1.32 e", "8 O on 4 cations at 2.19 Å, -1.34 e"]}, "layers_of_cations_from_the_top": {"coordination": [6.0, 6.5, 6.7, 6.8, 5.7], "bond_A": [2.13, 2.117, 2.127, 2.132, 2.101], "bader_charge_e": [2.64, 2.65, 2.66, 2.66, 2.63]}, "spacings_between_them_A": [3.023, 3.031, 3.056, 3.022], "their_changes_from_the_crystal's_percent": [-0.8, -0.5, 0.3, -0.8], "each_face's_anions_and_any_foreign_ones_inside": {"top": ["1 O on 2 cations at 1.99 Å, -1.21 e", "10 O on 3 cations at 2.15 Å, -1.32 e", "5 O on 4 cations at 2.20 Å, -1.35 e"], "bottom": ["3 O on 2 cations at 1.98 Å, -1.26 e", "7 O on 3 cations at 2.14 Å, -1.32 e", "5 O on 4 cations at 2.18 Å, -1.33 e"]}, "cell_A": [[6.811, 0.0, 0.0], [6.811, 12.755, 0.0], [0.0, 0.0, 28.5]], "fractional_positions": {"O": "0.5327 0.1799 0.7543; 0.0056 0.2546 0.7425; 0.9821 0.7689 0.7390; 0.4618 0.7771 0.7388; 0.9537 0.5258 0.7356; 0.5682 0.3519 0.7351; 0.9782 0.9985 0.7332; 0.4922 0.0030 0.7239; 0.4849 0.5336 0.7197; 0.1759 0.3396 0.6878; 0.1086 0.1016 0.6805; 0.1045 0.6173 0.6777; 0.1503 0.8409 0.6743; 0.6903 0.8232 0.6737; 0.6212 0.6535 0.6704; 0.6123 0.1589 0.6690; 0.7847 0.3029 0.6635; 0.8169 0.4595 0.6407; 0.3292 0.4385 0.6375; 0.7852 0.9580 0.6365; 0.3157 0.9393 0.6334; 0.2933 0.1824 0.6218; 0.3100 0.6789 0.6199; 0.8315 0.6833 0.6019; 0.8234 0.1808 0.5965; 0.0169 0.4941 0.5721; 0.5039 0.5014 0.5721; 0.4267 0.2997 0.5720; 0.4915 0.0035 0.5717; 0.0040 0.9975 0.5701; 0.4421 0.7999 0.5701; 0.9514 0.3188 0.5682; 0.9410 0.8159 0.5678; 0.1366 0.6208 0.5299; 0.1346 0.1237 0.5295; 0.6379 0.6169 0.5292; 0.6238 0.1197 0.5282; 0.6428 0.3524 0.5088; 0.6411 0.8562 0.5047; 0.1488 0.8564 0.5006; 0.1489 0.3568 0.4985; 0.3309 0.6723 0.4671; 0.8265 0.1745 0.4645; 0.8318 0.6711 0.4638; 0.3266 0.1738 0.4637; 0.7713 0.4808 0.4629; 0.7651 0.9851 0.4628; 0.2618 0.9888 0.4621; 0.2672 0.4857 0.4621; 0.9545 0.7945 0.4234; 0.4607 0.7947 0.4234; 0.9561 0.2938 0.4215; 0.4586 0.2942 0.4215; 0.4750 0.5285 0.3982; 0.4660 0.0359 0.3951; 0.9664 0.0341 0.3947; 0.9676 0.5333 0.3916; 0.6468 0.8550 0.3616; 0.1540 0.8476 0.3591; 0.6561 0.3455 0.3563; 0.1120 0.6621 0.3557; 0.5662 0.6631 0.3554; 0.1539 0.3478 0.3543; 0.0889 0.1635 0.3521; 0.5867 0.1638 0.3521; 0.2831 0.9711 0.3182; 0.7780 0.9711 0.3181; 0.2896 0.4764 0.3158; 0.7615 0.4763 0.3157; 0.7952 0.7070 0.3073; 0.7944 0.2072 0.2825; 0.2938 0.2077 0.2798; 0.4367 0.7991 0.2656; 0.9689 0.7991 0.2656; 0.3986 0.6032 0.2566; 0.4839 0.0176 0.2550; 0.9553 0.5467 0.2545; 0.9774 0.0244 0.2540; 0.3999 0.3544 0.2457; 0.8949 0.3542 0.2457", "Hf": "0.7813 0.1924 0.7189; 0.7954 0.6900 0.7172; 0.8123 0.4022 0.7106; 0.3228 0.1760 0.7098; 0.2725 0.4598 0.7084; 0.8256 0.9156 0.7078; 0.2905 0.9371 0.7052; 0.3164 0.6878 0.6993; 0.1441 0.3515 0.6126; 0.1527 0.0900 0.6045; 0.6517 0.8491 0.6030; 0.6640 0.5958 0.6029; 0.1456 0.8541 0.6026; 0.1645 0.5857 0.6022; 0.6396 0.1026 0.6022; 0.6574 0.3439 0.5986; 0.4724 0.0264 0.4990; 0.9802 0.5229 0.4986; 0.9752 0.0256 0.4983; 0.4806 0.5224 0.4982; 0.9864 0.2683 0.4960; 0.9835 0.7662 0.4960; 0.4917 0.7626 0.4959; 0.4822 0.2649 0.4955; 0.3019 0.7002 0.3960; 0.8007 0.2007 0.3913; 0.8091 0.9419 0.3908; 0.3096 0.9422 0.3908; 0.2990 0.2023 0.3907; 0.8021 0.6996 0.3869; 0.3122 0.4417 0.3867; 0.8097 0.4406 0.3866; 0.6304 0.8715 0.2890; 0.1170 0.8848 0.2867; 0.1166 0.6220 0.2848; 0.6431 0.6221 0.2847; 0.6352 0.1121 0.2830; 0.1438 0.1121 0.2829; 0.6316 0.3702 0.2816; 0.1202 0.3814 0.2787"}}, "notes_on_the_results": {"doubts": ["By formal charges, the crystal's polarisation and any moved ions leave over 11 μC/cm² on each face. So its energy and stress include those of the field and the changed polarisation throughout it, and aren't its faces' own.", "Any faces with which it leaves its phase are passed over, so its faces needn't be those that it has at other thicknesses.", "No barrier towards the lower film was calculated, so this one may only rest on a shoulder on the way there.", "The bare film leaves this phase, so the energy of the change from it includes that, and is only rough. "]}, "run_times": ["a crystal's r²SCAN+rVV10 relaxation in VASP, with steps from PET-MAD, 6 runs (12 atoms): 264 to 519 s each on 8 vCPUs (AMD EPYC).", "a search of the faces with the learned potential PET-MAD, 5 runs (60 to 120 atoms): 434 to 1,068 s each on 16 vCPUs (AMD EPYC, Intel Xeon).", "a film's r²SCAN+rVV10 relaxation in VASP, with steps from PET-MAD, 8 runs (120 atoms): 642 to 2,272 s each on 32 vCPUs (AMD EPYC, Intel Xeon).", "relaxations with the learned potential PET-MAD, 2 runs (60 to 120 atoms): 69 to 72 s each on 8 vCPUs (AMD EPYC, Intel Xeon).", "a film's single points in VASP, in r²SCAN+rVV10, r²SCAN, PBEsol and the LDA, with Bader's charges by critic2 (120 atoms): 1,956 s on 32 vCPUs (AMD EPYC).", "a film's one-shot HSE06 single point in VASP, after one in r²SCAN+rVV10 (120 atoms): 1,860 s on 32 vCPUs (AMD EPYC).", "a crystal's single points in VASP, in r²SCAN+rVV10, r²SCAN, PBEsol and the LDA, with Bader's charges by critic2, 3 runs (12 to 24 atoms): 158 to 446 s each on 8 vCPUs (AMD EPYC, Intel Xeon).", "a crystal's one-shot HSE06 single point in VASP, after one in r²SCAN+rVV10 (24 atoms): 196 s on 16 vCPUs (AMD EPYC).", "a crystal's one-shot HSE06 single point in VASP, after one in r²SCAN+rVV10, 3 runs (12 atoms): 135 to 183 s each on 8 vCPUs (AMD EPYC).", "a crystal's r²SCAN+rVV10 relaxation in VASP, with steps from PET-MAD, 3 runs (12 to 24 atoms): 415 to 482 s each on 16 vCPUs (AMD EPYC).", "a crystal's single points in VASP, in r²SCAN+rVV10, r²SCAN, PBEsol and the LDA, with Bader's charges by critic2 (12 atoms): 176 s on 16 vCPUs (AMD EPYC).", "a film's r²SCAN+rVV10 relaxation in VASP, with steps from PET-MAD, 7 runs (60 atoms): 771 to 5,672 s each on 16 vCPUs (AMD EPYC, Intel Xeon).", "a film's single points in VASP, in r²SCAN+rVV10, r²SCAN, PBEsol and the LDA, with Bader's charges by critic2 (60 atoms): 1,109 s on 16 vCPUs (AMD EPYC).", "a film's one-shot HSE06 single point in VASP, after one in r²SCAN+rVV10 (60 atoms): 1,177 s on 16 vCPUs (Intel Xeon)."]}